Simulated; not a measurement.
{"material": "amorphous SiO₂/largely crystalline HfO₂ with an oxide layer of 50% Pb and 50% Sr", "family": "dipole layers between amorphous silica and largely crystalline hafnia", "design": {"dopant": "Sr", "codopant": "Pb", "share": 50}, "added_cations_1e14_per_cm2": {"Pb": 3.63, "Sr": 3.63}, "method": "Learned potentials made this structure. NEP89 quenched the two films, and PET-MAD relaxed them, and then, with every mass set to 25 u, melted the middle of the stack at 5000 K, held it at 3200 K for 4.5 ps, cooled it to 1400 K in 9 ps and then to 100 K, and relaxed it. r²SCAN at 500 eV (PAW, Γ point, dipole correction) then relaxed it for up to 12 steps, towards 0.12 eV/Å. Atoms tagged 0 stayed where the potentials put them, and those tagged 2 moved as one body. The undoped stacks' and crystalline oxides' values were calculated beforehand in the DFT code, with the same PAW files. A threshold shift is the vacuum step of a blank, which is the same stack with a layer of HfO₂, less this stack's.", "check_against_measurements": "This method missed its check: for six elements, differences between mean shifts were 0.32 V off, where 0.25 was allowed and predicting no change gives 0.44. That supports a large change's direction, and not its size. The other quantities are unchecked. No measured shift was compared for Pb. Measured with Sr alone, in other stacks: the most negative of five caps of unknown dose (Kirsch et al., Applied Physics Letters, 2008), whose shifts were 0.25 to 0.6 V in size (Sivasubramani et al., VLSI Symposium 2007).", "limits": "There is no silicon channel, gate metal or fixed charge, and the layer was put at the interface by hand. The potentials have no explicit long-range electrostatics. PET-MAD's energies favour large dipoles more than r²SCAN's do, so it probably exaggerates differences between layers. The slab's free faces can set its gap. The melt's height is fixed by an assumed volume for each oxide, which the added thickness mostly repeats.", "note": "This is one small glass. Its step scatters from glass to glass by 0.6 to 1.2 V, depending on the layer, so only the mean of many is a prediction. A state's shares are as the DFT code divides it among the atoms, and another division would give other shares.", "zero_of_the_shifts": "The blank only adds HfO₂ to HfO₂, which should shift nothing, yet its vacuum step lies 0.26 ± 0.05 V from that of the stack with no layer, for an unknown cause. So the zero of these shifts is unsure by about that much, and those from the blank were mostly more negative than the measured ones.", "threshold_shift_of_all_cells_V": {"mean": -1.064, "standard_error": 0.081, "cells": 126, "mean_from_the_stack_with_no_layer": -0.791}, "r2SCAN": {"vacuum_step_hafnia_less_silica_eV": -0.021, "slab_gap_eV": 3.458, "highest_filled_state_shares": {"Si": 0.0, "O": 0.95, "Hf": 0.05, "Sr": 0.0, "Pb": 0.0}, "lowest_empty_state_shares": {"Si": 0.01, "O": 0.45, "Hf": 0.08, "Sr": 0.06, "Pb": 0.4}, "threshold_shift_V": -1.896, "largest_force_left_eV_per_angstrom": 0.103, "dopants": {"Pb": {"effective_coordination_number": 3.64, "oxygen_bond_angstrom": 2.344, "share_of_its_oxygens_on_Si": 0.46, "share_of_its_oxygens_on_Hf": 0.69}, "Sr": {"effective_coordination_number": 4.39, "oxygen_bond_angstrom": 2.501, "share_of_its_oxygens_on_Si": 0.19, "share_of_its_oxygens_on_Hf": 0.88}}, "Si_O_Si_bridges": 44, "oxygens_on_one_Si": 8, "O_O_bonds": 0}, "structure_from_the_learned_potentials": {"cell_angstrom": [10.5, 10.5, 29.0], "elements": "Si Si O O Si O Si O O O O O Si O O O Si O O O O Si O O Si O O O O O Si O O O O O O Si O O Si O O O Si O O O O O O Si O Si O O O Si O Si Si O Si Si Si Si Si O Si O Si O O O O Hf O Hf O O Hf O O Hf Hf Hf O Hf Hf O Hf O O O O O O O O Hf Hf O O O Hf Hf O Hf O O O O O Hf O O Hf Hf O O O Hf O O O O O Hf O O O Hf Hf O O O O Hf Hf Hf O O O O O O Sr O Sr Sr Pb O O Pb O Sr O Pb Pb O", "tags": "1110110010101001010011110011100110001110111001110010000001111010000001102221222211111211211112222121222122122211211222111121112111222122112121211111111111111111", "positions_angstrom": [[0.754, 8.068, 10.264], [1.91, 5.152, 10.097], [9.733, 7.77, 9.742], [8.092, 8.083, 7.602], [0.263, 3.003, 8.882], [5.754, 10.138, 13.96], [3.524, 4.917, 7.627], [3.116, 3.634, 6.683], [1.552, 9.366, 9.654], [4.098, 6.416, 5.135], [4.194, 3.32, 11.238], [0.769, 2.7, 5.706], [1.572, 8.194, 13.217], [2.774, 8.664, 6.105], [2.64, 6.227, 7.268], [7.554, 1.314, 9.606], [5.498, 5.743, 5.768], [0.619, 4.527, 9.302], [1.29, 6.825, 5.18], [4.812, 10.078, 5.699], [4.016, 8.77, 10.422], [5.074, 4.734, 11.347], [1.694, 6.769, 10.063], [3.298, 0.84, 10.452], [6.309, 0.128, 5.894], [5.06, 5.32, 7.274], [5.713, 7.995, 12.357], [4.282, 6.171, 11.186], [3.211, 4.692, 9.197], [6.863, 2.955, 7.337], [2.055, 2.389, 6.662], [5.122, 2.084, 9.0], [3.153, 8.019, 12.794], [10.346, 6.828, 7.521], [1.585, 2.335, 8.221], [8.13, 5.674, 8.615], [1.008, 6.883, 14.005], [7.237, 0.898, 11.16], [5.7, 1.298, 11.447], [6.619, 6.899, 5.712], [9.385, 2.791, 11.422], [10.365, 2.176, 10.24], [7.735, 6.285, 11.363], [3.594, 10.123, 8.134], [2.75, 7.057, 5.874], [8.643, 3.991, 10.631], [6.146, 4.608, 10.125], [7.362, 9.888, 11.684], [6.418, 1.572, 5.134], [9.166, 7.465, 5.28], [8.313, 1.742, 12.014], [3.431, 10.082, 6.528], [10.021, 4.987, 5.769], [7.791, 7.989, 5.994], [2.642, 0.963, 6.164], [6.151, 4.342, 5.16], [6.517, 0.387, 7.479], [4.267, 7.728, 11.646], [1.446, 9.456, 14.18], [3.1, 9.888, 9.653], [4.555, 1.904, 10.494], [9.66, 3.036, 7.69], [7.66, 5.205, 10.17], [9.029, 7.041, 8.441], [10.364, 6.546, 5.91], [6.956, 3.012, 5.704], [6.589, 1.735, 8.364], [8.534, 3.008, 5.307], [9.867, 3.431, 6.115], [1.906, 4.636, 11.614], [6.65, 9.248, 13.026], [7.341, 9.453, 5.441], [5.941, 7.372, 23.86], [8.333, 9.121, 21.852], [3.133, 0.371, 23.807], [5.327, 3.641, 18.342], [5.612, 2.122, 22.048], [9.75, 0.368, 22.338], [5.94, 0.372, 23.86], [3.084, 9.123, 21.85], [0.499, 7.674, 18.686], [9.491, 0.455, 20.182], [4.128, 2.081, 17.577], [0.264, 0.577, 18.577], [0.224, 3.886, 18.66], [7.084, 9.121, 23.437], [1.257, 5.457, 19.305], [8.044, 2.117, 19.737], [4.499, 7.372, 22.333], [4.362, 0.198, 20.127], [3.287, 9.066, 19.601], [2.771, 2.133, 14.85], [5.8, 6.581, 14.995], [5.612, 5.621, 22.048], [3.083, 2.123, 21.85], [0.691, 0.368, 23.863], [3.083, 5.625, 21.851], [4.16, 9.507, 17.768], [8.381, 3.872, 23.812], [8.193, 5.625, 19.751], [1.836, 5.619, 23.438], [5.94, 3.873, 23.861], [0.361, 9.12, 22.05], [4.156, 5.311, 17.87], [7.086, 5.621, 23.438], [1.836, 2.119, 23.438], [1.012, 3.902, 16.686], [7.085, 2.12, 23.438], [0.691, 3.87, 23.866], [3.131, 3.871, 23.806], [7.167, 7.259, 19.33], [4.318, 7.38, 20.204], [8.333, 2.123, 21.853], [7.052, 6.415, 13.427], [5.778, 4.809, 12.807], [3.133, 7.372, 23.809], [9.748, 7.369, 22.338], [4.5, 3.872, 22.334], [1.442, 2.24, 18.797], [9.491, 3.802, 20.274], [6.964, 4.042, 19.615], [3.242, 5.714, 19.655], [0.361, 5.619, 22.051], [10.235, 3.26, 12.711], [6.279, 4.251, 16.629], [9.618, 7.356, 20.152], [0.36, 2.12, 22.053], [5.544, 0.37, 18.508], [4.28, 4.028, 20.11], [1.353, 9.523, 19.367], [0.692, 7.369, 23.863], [1.837, 9.118, 23.437], [9.748, 3.869, 22.339], [1.148, 0.579, 16.729], [8.382, 7.372, 23.812], [8.382, 0.37, 23.81], [6.643, 2.023, 18.201], [8.08, 9.133, 19.554], [4.5, 0.373, 22.335], [2.25, 2.243, 16.751], [5.611, 9.122, 22.047], [6.999, 0.332, 20.03], [8.333, 5.624, 21.853], [8.556, 5.452, 14.196], [6.862, 9.467, 17.927], [2.496, 7.433, 18.504], [9.851, 8.984, 15.466], [9.611, 9.263, 18.116], [8.546, 3.945, 16.068], [5.641, 7.411, 17.388], [10.147, 5.677, 12.484], [0.648, 8.349, 11.866], [0.252, 7.238, 16.787], [1.885, 6.065, 16.042], [7.807, 8.346, 13.768], [3.622, 10.281, 14.95], [9.204, 5.19, 18.069], [1.93, 2.514, 12.593], [4.772, 4.644, 15.095], [9.378, 2.18, 18.151]]}, "structure_after_r2SCAN": {"cell_angstrom": [10.5, 10.5, 29.0], "elements": "Si Si O O Si O Si O O O O O Si O O O Si O O O O Si O O Si O O O O O Si O O O O O O Si O O Si O O O Si O O O O O O Si O Si O O O Si O Si Si O Si Si Si Si Si O Si O Si O O O O Hf O Hf O O Hf O O Hf Hf Hf O Hf Hf O Hf O O O O O O O O Hf Hf O O O Hf Hf O Hf O O O O O Hf O O Hf Hf O O O Hf O O O O O Hf O O O Hf Hf O O O O Hf Hf Hf O O O O O O Sr O Sr Sr Pb O O Pb O Sr O Pb Pb O", "tags": "1110110010101001010011110011100110001110111001110010000001111010000001102221222211111211211112222121222122122211211222111121112111222122112121211111111111111111", "positions_angstrom": [[0.737, 8.087, 10.212], [1.89, 5.161, 10.093], [9.712, 7.789, 9.722], [8.092, 8.083, 7.602], [0.259, 3.001, 8.88], [5.72, 10.144, 13.851], [3.524, 4.917, 7.627], [3.116, 3.634, 6.683], [1.526, 9.369, 9.569], [4.098, 6.416, 5.135], [4.15, 3.299, 11.166], [0.769, 2.7, 5.706], [1.54, 8.195, 13.123], [2.774, 8.664, 6.105], [2.64, 6.227, 7.268], [7.561, 1.329, 9.591], [5.498, 5.743, 5.768], [0.598, 4.526, 9.302], [1.29, 6.825, 5.18], [4.812, 10.078, 5.699], [3.978, 8.716, 10.342], [5.044, 4.695, 11.253], [1.67, 6.778, 10.032], [3.307, 0.79, 10.443], [6.309, 0.128, 5.894], [5.06, 5.32, 7.274], [5.674, 7.988, 12.246], [4.257, 6.133, 11.134], [3.184, 4.692, 9.183], [6.863, 2.955, 7.337], [2.055, 2.389, 6.662], [5.108, 2.051, 8.975], [3.112, 7.978, 12.707], [10.346, 6.828, 7.521], [1.585, 2.335, 8.221], [8.13, 5.674, 8.615], [0.942, 6.871, 13.831], [7.227, 0.887, 11.131], [5.708, 1.337, 11.43], [6.619, 6.899, 5.712], [9.343, 2.785, 11.4], [10.329, 2.175, 10.22], [7.664, 6.29, 11.28], [3.594, 10.123, 8.134], [2.75, 7.057, 5.874], [8.553, 3.95, 10.608], [6.098, 4.59, 10.016], [7.314, 9.859, 11.583], [6.418, 1.572, 5.134], [9.166, 7.465, 5.28], [8.322, 1.687, 12.002], [3.431, 10.082, 6.528], [10.021, 4.987, 5.769], [7.791, 7.989, 5.994], [2.642, 0.963, 6.164], [6.151, 4.342, 5.16], [6.517, 0.387, 7.479], [4.229, 7.691, 11.574], [1.437, 9.436, 14.103], [3.078, 9.864, 9.626], [4.539, 1.877, 10.468], [9.66, 3.036, 7.69], [7.609, 5.184, 10.122], [9.029, 7.041, 8.441], [10.364, 6.546, 5.91], [6.956, 3.012, 5.704], [6.589, 1.735, 8.364], [8.534, 3.008, 5.307], [9.867, 3.431, 6.115], [1.898, 4.649, 11.604], [6.596, 9.226, 12.928], [7.341, 9.453, 5.441], [5.777, 7.369, 23.499], [8.169, 9.118, 21.492], [2.969, 0.368, 23.447], [5.182, 3.624, 18.006], [5.448, 2.118, 21.688], [9.586, 0.365, 21.977], [5.776, 0.369, 23.5], [2.92, 9.119, 21.49], [0.357, 7.718, 18.374], [9.336, 0.468, 19.833], [3.989, 2.048, 17.252], [0.134, 0.605, 18.274], [0.075, 3.92, 18.318], [6.92, 9.118, 23.077], [1.109, 5.48, 18.962], [7.901, 2.118, 19.388], [4.335, 7.368, 21.973], [4.223, 0.196, 19.766], [3.153, 9.071, 19.267], [2.698, 2.148, 14.592], [5.64, 6.582, 14.764], [5.448, 5.618, 21.687], [2.919, 2.119, 21.49], [0.527, 0.365, 23.503], [2.919, 5.622, 21.49], [4.025, 9.509, 17.411], [8.217, 3.869, 23.451], [8.039, 5.619, 19.399], [1.672, 5.615, 23.078], [5.776, 3.869, 23.501], [0.197, 9.117, 21.69], [4.0, 5.285, 17.525], [6.922, 5.618, 23.078], [1.672, 2.116, 23.077], [0.908, 3.926, 16.363], [6.921, 2.117, 23.078], [0.527, 3.866, 23.505], [2.967, 3.868, 23.446], [7.021, 7.254, 18.994], [4.184, 7.374, 19.838], [8.169, 2.119, 21.493], [6.999, 6.398, 13.325], [5.801, 4.73, 12.682], [2.969, 7.369, 23.449], [9.584, 7.366, 21.978], [4.336, 3.869, 21.973], [1.301, 2.27, 18.486], [9.339, 3.803, 19.913], [6.812, 4.038, 19.257], [3.097, 5.712, 19.325], [0.197, 5.616, 21.691], [10.175, 3.285, 12.681], [6.116, 4.205, 16.272], [9.458, 7.355, 19.794], [0.196, 2.116, 21.692], [5.423, 0.368, 18.164], [4.129, 4.025, 19.756], [1.232, 9.557, 19.038], [0.528, 7.366, 23.502], [1.673, 9.115, 23.076], [9.584, 3.866, 21.978], [0.99, 0.622, 16.408], [8.218, 7.368, 23.452], [8.218, 0.367, 23.45], [6.518, 2.02, 17.84], [7.937, 9.133, 19.211], [4.336, 0.37, 21.974], [2.103, 2.266, 16.476], [5.447, 9.119, 21.687], [6.854, 0.331, 19.68], [8.169, 5.62, 21.492], [8.505, 5.453, 14.07], [6.74, 9.461, 17.579], [2.357, 7.444, 18.168], [9.735, 9.057, 15.246], [9.485, 9.292, 17.793], [8.387, 3.765, 15.802], [5.489, 7.405, 17.092], [10.093, 5.68, 12.391], [0.622, 8.43, 11.789], [0.104, 7.248, 16.506], [1.818, 6.106, 15.864], [7.752, 8.328, 13.663], [3.58, 10.274, 14.888], [9.037, 5.153, 17.708], [1.862, 2.445, 12.477], [4.58, 4.636, 14.804], [9.242, 2.182, 17.795]]}, "run_times": ["melt and quench of 2 cells with the learned potential PET-MAD, 64 runs (160 atoms): 3,573 to 6,079 s each on 4 vCPUs (AMD EPYC, Intel Xeon).", "r²SCAN relaxation, 128 runs (160 atoms): 104 to 586 s each on 16 vCPUs (AMD EPYC, Intel Xeon).", "HSE06 single point, 4 runs (160 atoms): 405 to 635 s each on 16 vCPUs (AMD EPYC)."]}